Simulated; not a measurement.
{"formula": "BaAuN", "space_group": "C2/m", "property": "plasma frequency and Fermi velocity", "method": {"name": "r²SCAN+rVV10", "program": "Our DFT code and BoltzTraP2 26.3.1", "known_error": "In our tests on 28 metals, its plasma frequencies missed the measured ones by 13% in the median and were mostly too high, most of all in the magnets Fe and FeSn, at 1.7 and 2.6 times the measured."}, "notes": ["BoltzTraP2 interpolated the bands from 1004 irreducible k-points. The sums over the Fermi surface are at 300 K, without spin–orbit coupling. The plasma frequency is Drude's, unscreened. All electrons are taken to have one mean free path λ, which isn't calculated. Correlations that make electrons heavier are left out.", "These are the figures of the magnetic order that is given, and can change much with that order."], "caution": "Some of these results are doubtful; see the notes after them.", "values": {"plasma_frequency_eV": 0.82, "rms_fermi_velocity_1e5_m_per_s": 2.3, "resistivity_times_mean_free_path_1e-16_ohm_m2": 183, "lowest_plasma_frequency_eV": 0.64, "highest_plasma_frequency_eV": 1.06, "resistivity_times_mean_free_path_along_best_axis_1e-16_ohm_m2": 118, "resistivity_times_mean_free_path_along_worst_axis_1e-16_ohm_m2": 282}, "structure": {"cell": {"a": 8.166, "b": 4.513, "c": 8.093, "beta": 106.77}, "sites": [["Ba", "4i", 0.0811, 0, 0.2909], ["Au", "4i", 0.3273, 0, 0.9677], ["N", "4i", 0.422, 0, 0.4672]], "relaxed_in": "r²SCAN+rVV10", "starting_structure": "a calculated one from the Alexandria database"}, "ground_state": {"method": "r²SCAN+rVV10", "program": "our DFT code", "energy_above_hull_meV_per_atom": 77, "magnetic_order": "antiferromagnetic"}, "repeats": [{"of": "a sum over the Fermi surface", "report": ["Fermi surface at 300 K, on the structure that our DFT code relaxed, by BoltzTraP2 on VASP's bands in r²SCAN+rVV10 without spin–orbit coupling.", "The plasma frequency is 1.06 eV at 3° from a, 0.70 along b and 0.64 at 3° from the normal to the ab plane, with a root mean square of 0.82. The root-mean-square velocity is 2.29 × 10⁵ m/s. On its own k-mesh and at 300 K, this sum has 0.12 states per eV and atom at the Fermi level.", "With one mean free path for all electrons, the resistivity times that path is 118 × 10⁻¹⁶ Ω m² along a, 224 along b and 281 normal to the ab plane, with a harmonic mean of 182.", "Each run chooses its own uniform k-mesh, which here has 2,000 points, so part of any difference from another run may be the mesh's."], "run_times": {"this_calculation": ["BoltzTraP2, band interpolation and Boltzmann transport, 3 runs (12 atoms, 10 bands): from 3 s (126 irreducible k-points) to 5 s (1,004 irreducible k-points) on 4 vCPUs (Intel Xeon), summing to 13 s."]}}], "notes_on_the_results": {"notes": ["The plasma frequency is 1.06 eV at 2° from a, 0.69 along b and 0.64 at 2° from the normal to the ab plane, with a root mean square of 0.82. On their own k-mesh, these sums have 0.12 states per eV and atom at the Fermi level.", "The resistivity times λ is 118 × 10⁻¹⁶ Ω m² along a, 227 along b and 282 normal to the ab plane, with a harmonic mean of 183.", "In this method it has few carriers, whose number rests on a slight overlap of the bands, so these figures are only rough.", "The remaining notes are on the crystal's structure and ground state.", "The crystal's relaxation began in space group P-1 with 6 atoms in the primitive cell, and ended within 0.03 Å of the higher symmetry of space group C2/m.", "Only some starts reach its moments, and DFT often gives such a metal moments that the real one lacks, so this one's may not be real.", "The ground state's bands, in r²SCAN+rVV10, touch or overlap only slightly, and that functional can close a real gap."]}, "run_times": {"this_property": ["Our DFT code, r²SCAN+rVV10 single point with band energies, 6 runs (12 atoms, 300 k-points, spin-polarised): from 42 s (bands at 368 k-points) to 89 s (bands at 320 k-points) on 16 vCPUs, summing to 5.9 min.", "BoltzTraP2, band interpolation and Boltzmann transport, 3 runs (12 atoms, 10 bands): from 3 s (126 irreducible k-points) to 8 s (1,004 irreducible k-points) on 4 vCPUs (AMD EPYC), summing to 15 s.", "Together these used 96 vCPU-minutes."]}}